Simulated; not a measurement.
{"series": "Ions by the loss of NMe2 from Hf(NMe2)₄₋ₙ(OH)ₙ, in the gas", "what_changes": "the number of NMe2 ligands that OH replaces, n", "about": "These values are gathered from the members' own records, and the series may have further members that aren't given here. A pair of members is compared in the methods that have both. The methods disagree on it if two put it in opposite orders, each by more than any stated margin, and it's otherwise too close to tell if one is within that margin. Signs are counted likewise. A percentage is null where the mean size is within the margin. Agreement between methods doesn't show that they're right.", "quantities": [{"quantity": "the threshold at 0 K of dissociative attachment, with the electron on what is lost, in eV", "methods_and_checks": ["A threshold is the least energy that an electron has to bring for the parts at rest, with no barrier or resonance calculated, and a negative one means that the step gives out energy. Single points in PySCF, in a triple-zeta basis with diffuse functions (quadruple zeta for CCSD(T)), on ωB97X-D3(BJ) structures, with a shared spin–orbit shift and, unless the value is vertical, zero-point energy. A member may never have been made. Each ion has the lowest form that any start reached. Other isomers weren't searched for, and may lie lower. Thresholds of attachment aren't checked against measurements."], "members": [{"member": "e⁻ + Hf(NMe2)4 → Hf(NMe2)3 + NMe2⁻", "ωB97M-V": 3.69, "PBE0-D3(BJ)": 3.55, "r²SCAN-D4": 3.44, "B2GP-PLYP-D3(BJ)": 3.73}, {"member": "e⁻ + Hf(NMe2)3(OH) → Hf(NMe2)2(OH) + NMe2⁻", "ωB97M-V": 3.65, "PBE0-D3(BJ)": 3.51, "r²SCAN-D4": 3.42, "B2GP-PLYP-D3(BJ)": 3.71}, {"member": "e⁻ + Hf(NMe2)2(OH)2 → Hf(NMe2)(OH)2 + NMe2⁻", "ωB97M-V": 3.52, "PBE0-D3(BJ)": 3.4, "r²SCAN-D4": 3.29, "B2GP-PLYP-D3(BJ)": 3.57}, {"member": "e⁻ + Hf(NMe2)(OH)3 → Hf(OH)3 + NMe2⁻", "ωB97M-V": 3.5, "PBE0-D3(BJ)": 3.41, "r²SCAN-D4": 3.33, "B2GP-PLYP-D3(BJ)": 3.57, "CCSD(T)": 3.48}], "agreement": {"margin": 0.05, "all methods": {"on_each_member's_sign": {"agree": 4, "disagree": 0}, "on_each_pair's_order": {"agree": 4, "disagree": 0, "too_close_to_tell": 2}}, "PBE0-D3(BJ) against ωB97M-V": {"on_each_member's_sign": {"agree": 4, "disagree": 0}, "on_each_pair's_order": {"agree": 4, "disagree": 0, "too_close_to_tell": 2}, "mean_difference": -0.123, "mean_absolute_difference_as_percent_of_the_mean_size": 3.4, "mean_absolute_difference_in_changes_between_members_as_percent_of_their_mean_size": 24.3}, "r²SCAN-D4 against ωB97M-V": {"on_each_member's_sign": {"agree": 4, "disagree": 0}, "on_each_pair's_order": {"agree": 4, "disagree": 0, "too_close_to_tell": 2}, "mean_difference": -0.22, "mean_absolute_difference_as_percent_of_the_mean_size": 6.1, "mean_absolute_difference_in_changes_between_members_as_percent_of_their_mean_size": 34.3}, "B2GP-PLYP-D3(BJ) against ωB97M-V": {"on_each_member's_sign": {"agree": 4, "disagree": 0}, "on_each_pair's_order": {"agree": 4, "disagree": 0, "too_close_to_tell": 2}, "mean_difference": 0.055, "mean_absolute_difference_as_percent_of_the_mean_size": 1.5, "mean_absolute_difference_in_changes_between_members_as_percent_of_their_mean_size": 14.3}}}, {"quantity": "the threshold at 0 K of dissociative ionisation, in eV", "methods_and_checks": ["A threshold is the least energy that an electron has to bring for the parts at rest, with no barrier or resonance calculated, and a negative one means that the step gives out energy. Single points in PySCF, in a triple-zeta basis with diffuse functions (quadruple zeta for CCSD(T)), on ωB97X-D3(BJ) structures, with a shared spin–orbit shift and, unless the value is vertical, zero-point energy. A member may never have been made. Each ion has the lowest form that any start reached. Other isomers weren't searched for, and may lie lower. The check that follows covers only the members that are marked as within it. On 16 measured thresholds of dissociative ionisation (of halomethanes, three hydrides and three carbonyls), ωB97M-V is off by a mean of 0.25 eV (2.1%), which passes the limit of 3% that was set beforehand, as do its trends."], "members": [{"member": "e⁻ + Hf(NMe2)4 → Hf(NMe2)3⁺ + NMe2 + 2 e⁻", "ωB97M-V": 9.38, "PBE0-D3(BJ)": 9.19, "r²SCAN-D4": 9.09, "B2GP-PLYP-D3(BJ)": 9.36}, {"member": "e⁻ + Hf(NMe2)3(OH) → Hf(NMe2)2(OH)⁺ + NMe2 + 2 e⁻", "ωB97M-V": 9.67, "PBE0-D3(BJ)": 9.48, "r²SCAN-D4": 9.42, "B2GP-PLYP-D3(BJ)": 9.68}, {"member": "e⁻ + Hf(NMe2)2(OH)2 → Hf(NMe2)(OH)2⁺ + NMe2 + 2 e⁻", "ωB97M-V": 9.92, "PBE0-D3(BJ)": 9.77, "r²SCAN-D4": 9.71, "B2GP-PLYP-D3(BJ)": 9.97}, {"member": "e⁻ + Hf(NMe2)(OH)3 → Hf(OH)3⁺ + NMe2 + 2 e⁻", "ωB97M-V": 10.35, "PBE0-D3(BJ)": 10.23, "r²SCAN-D4": 10.18, "B2GP-PLYP-D3(BJ)": 10.45, "CCSD(T)": 10.43}], "agreement": {"margin": 0.05, "all methods": {"on_each_member's_sign": {"agree": 4, "disagree": 0}, "on_each_pair's_order": {"agree": 6, "disagree": 0}}, "PBE0-D3(BJ) against ωB97M-V": {"on_each_member's_sign": {"agree": 4, "disagree": 0}, "on_each_pair's_order": {"agree": 6, "disagree": 0}, "mean_difference": -0.163, "mean_absolute_difference_as_percent_of_the_mean_size": 1.7, "mean_absolute_difference_in_changes_between_members_as_percent_of_their_mean_size": 7.9}, "r²SCAN-D4 against ωB97M-V": {"on_each_member's_sign": {"agree": 4, "disagree": 0}, "on_each_pair's_order": {"agree": 6, "disagree": 0}, "mean_difference": -0.23, "mean_absolute_difference_as_percent_of_the_mean_size": 2.3, "mean_absolute_difference_in_changes_between_members_as_percent_of_their_mean_size": 12.7}, "B2GP-PLYP-D3(BJ) against ωB97M-V": {"on_each_member's_sign": {"agree": 4, "disagree": 0}, "on_each_pair's_order": {"agree": 6, "disagree": 0}, "mean_difference": 0.035, "mean_absolute_difference_as_percent_of_the_mean_size": 0.5, "mean_absolute_difference_in_changes_between_members_as_percent_of_their_mean_size": 12.7}}}, {"quantity": "the threshold at 0 K of dissociative attachment, with the electron on what remains, in eV", "methods_and_checks": ["A threshold is the least energy that an electron has to bring for the parts at rest, with no barrier or resonance calculated, and a negative one means that the step gives out energy. Single points in PySCF, in a triple-zeta basis with diffuse functions (quadruple zeta for CCSD(T)), on ωB97X-D3(BJ) structures, with a shared spin–orbit shift and, unless the value is vertical, zero-point energy. A member may never have been made. Each ion has the lowest form that any start reached. Other isomers weren't searched for, and may lie lower. Thresholds of attachment aren't checked against measurements."], "members": [{"member": "e⁻ + Hf(NMe2)4 → Hf(NMe2)3⁻ + NMe2", "ωB97M-V": 4.04, "PBE0-D3(BJ)": 3.85, "r²SCAN-D4": 3.76, "B2GP-PLYP-D3(BJ)": 3.98}, {"member": "e⁻ + Hf(NMe2)3(OH) → Hf(NMe2)2(OH)⁻ + NMe2", "ωB97M-V": 3.86, "PBE0-D3(BJ)": 3.69, "r²SCAN-D4": 3.64, "B2GP-PLYP-D3(BJ)": 3.87}, {"member": "e⁻ + Hf(NMe2)2(OH)2 → Hf(NMe2)(OH)2⁻ + NMe2", "ωB97M-V": 3.64, "PBE0-D3(BJ)": 3.48, "r²SCAN-D4": 3.44, "B2GP-PLYP-D3(BJ)": 3.66}, {"member": "e⁻ + Hf(NMe2)(OH)3 → Hf(OH)3⁻ + NMe2", "ωB97M-V": 3.53, "PBE0-D3(BJ)": 3.39, "r²SCAN-D4": 3.39, "B2GP-PLYP-D3(BJ)": 3.57, "CCSD(T)": 3.45}], "agreement": {"margin": 0.05, "all methods": {"on_each_member's_sign": {"agree": 4, "disagree": 0}, "on_each_pair's_order": {"agree": 5, "disagree": 0, "too_close_to_tell": 1}}, "PBE0-D3(BJ) against ωB97M-V": {"on_each_member's_sign": {"agree": 4, "disagree": 0}, "on_each_pair's_order": {"agree": 6, "disagree": 0}, "mean_difference": -0.165, "mean_absolute_difference_as_percent_of_the_mean_size": 4.4, "mean_absolute_difference_in_changes_between_members_as_percent_of_their_mean_size": 9.1}, "r²SCAN-D4 against ωB97M-V": {"on_each_member's_sign": {"agree": 4, "disagree": 0}, "on_each_pair's_order": {"agree": 5, "disagree": 0, "too_close_to_tell": 1}, "mean_difference": -0.21, "mean_absolute_difference_as_percent_of_the_mean_size": 5.6, "mean_absolute_difference_in_changes_between_members_as_percent_of_their_mean_size": 25.1}, "B2GP-PLYP-D3(BJ) against ωB97M-V": {"on_each_member's_sign": {"agree": 4, "disagree": 0}, "on_each_pair's_order": {"agree": 6, "disagree": 0}, "mean_difference": 0.0025, "mean_absolute_difference_as_percent_of_the_mean_size": 0.9, "mean_absolute_difference_in_changes_between_members_as_percent_of_their_mean_size": 17.7}}}]}